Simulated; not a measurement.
{"film": "amorphous In–Ga–Zn oxide (In:Ga:Zn = 2:1:3)", "defect": "one H in an oxygen vacancy", "method": "Plane-wave PAW DFT in VASP 6.6.1, with the potentials In_d, Ga_d_GW, Zn, O and H, at 450 eV, in a periodic amorphous cell of about 72 metal atoms, made self-consistent at the one k-point (¼, ¼, ¼). Each run begins with a rough one in PBEsol, which in a charged cell gives a BRMIX warning, as it starts from neutral atoms. Every run is a single point at a structure that r²SCAN relaxed in our DFT code, in a cell that a learned potential had quenched. A defect's structure is a minimum from a search about one site. It needn't be the lowest there, nor its charge the stable one. The cell has one defect for about 100 O, and a uniform background cancels any charge. Its O are matched to the perfect film's by the least movement, which also names any vacant site, and a distance from the defect is from the nearest of that site and its H. r²SCAN and LAK are meta-GGAs, and HSE06 is a screened hybrid. A shift is a core electron's binding energy, as XPS sees it, less its element's mean in the perfect cell. An initial-state shift has no hole, and is that of the depth of r²SCAN's 1s level, for the metals too. A shift with the hole comes from the cost in total energy of taking an electron from one atom's O 1s, In 3d, Ga 2p or Zn 2p shell and out of the cell, while the valence electrons relax, without spin, and the atoms and the other core electrons are held. That cost less the 1s level's depth is set against its mean over eight O, or two atoms of that metal, drawn at random from the perfect cell, and the difference is added to the initial-state shift. A defect's cell is aligned with the perfect one on the levels of the half of the atoms that lie furthest from the defect. The atoms described are any hydroxyl's O, the nearest metal to any H on metal and, where electrons are trapped, the nearby metal or pair of metals whose spheres gain most s electrons in r²SCAN. Beside an H, those must also match the metals that hold the electrons in our DFT code. If that leaves no O or no metal, the most changed one is added, which is that within 4 Å whose 1s level the defect moves most, up or down. In, Ga and Zn count as bonded to O within 2.65, 2.35 and 2.5 Å, and to H within 2.45, 2.2 and 2.25, and H to O within 1.3.", "film's_making": "The film is modelled by 7 cubic, periodic and stoichiometric cells of 162 atoms, with no surface and no hydrogen of their own. A learned potential cooled each from a melt, at 10 K/ps from 1,900 to 700 K, at no pressure. 3 more of this film's cells were dropped for beginning to crystallise. r²SCAN relaxed the cells to zero pressure, though a cube keeps a shear stress of about 1 GPa, and aged them: it put a vacancy (neutral, and +2) or a proton at each O, or a hydride beside each metal atom, relaxed, undid that and relaxed again, and kept any form that was over 0.04 eV lower with no O–O or metal–metal bond. A wider search can still find lower ones. A sputtered or ALD film isn't made so, and its structure may differ.", "known_errors": "An initial-state shift can have the wrong sign beside a defect: in our first 450 or so defects, r²SCAN's hole added 0.4 to 1.0 eV at a hydroxyl, and took 0.3 to 1.0 eV from a metal with trapped electrons, 0.2 ± 0.1 from a hydride's metal and 0.1 ± 0.2 from an O beside a vacancy. Beside a charged defect that was alone, with no free carriers, the shifts would be roughly 0.2 eV higher for each positive charge and lower for each negative one, which can be 100% of them, and that isn't added. The few drawn atoms leave the zero of the shifts with a hole unsure by about 0.04 eV, or 8% of a shift of 0.5 eV. In five defects' cells, a cutoff of 600 eV or four k-points moved r²SCAN's shifts by at most 0.01 eV, or 2% of their mean size. Between gases, such shifts were within about 5% of those of PySCF with all electrons, though each metal had only two or three gases. No larger cell was tried, and no second code has repeated a film.", "lab_check": "Against hydroxyls' measured O 1s shifts in eight crystalline hydroxides and oxyhydroxides, r²SCAN's were 14% (0.16 eV) off on average, mostly too small, which passes our bar of 25%. LAK's and HSE06's were 12% off. In amorphous InGaZnO₄, ZnGa₂O₄ and ZnAl₂O₄, seven separations of O 1s from a metal's line, less the same in that metal's own oxide, were 92% (0.23 eV) off in r²SCAN, which misses that bar, though the sources themselves scatter by 0.1 to 0.3 eV. The shifts of metal–metal bonds in GaSe and InSe had the right sign and were 33% too small, but are too few for a test. No shift at a vacancy or a hydride was checked.", "series": "XPS shifts: single H atoms in oxygen vacancies in amorphous In–Ga–Zn oxide (In:Ga:Zn = 2:1:3)", "cell": {"name": "cell 6, site 119, from a later search", "atoms_with_no_defect": "In24 Ga12 Zn36 O90", "side_Å": 12.56, "film's_density_g/cm³": 6.06}, "charge": "−1", "hydrogen_is": "H on metal", "metals_about_the_vacant_site_in_the_perfect_film": "In3Zn", "atoms_within_4_Å_of_the_defect_or_described_below,_by_their_numbers_in_this_cell,_xyz_in_Å": "the vacant site: -2.44 -0.28 0.74; H 161: 0.00 0.00 0.00; Zn 52: 0.89 -1.41 -0.06; Zn 40: -0.53 0.58 1.60; In 10: -2.30 -1.67 -0.39; O 92: -2.16 0.66 2.66; Zn 39: 0.33 0.10 -2.15; In 20: -3.45 -1.09 2.61; O 93: 0.79 -0.94 2.06; O 79: -1.65 0.03 -1.80; O 72: 1.52 1.39 -1.34; O 141: -0.94 2.29 0.33; In 11: -2.64 1.71 -0.92; Zn 66: -5.19 -0.14 0.11; Ga 32: 0.75 2.75 -0.37; O 139: -5.01 0.31 2.01; O 87: 0.78 -1.88 -2.18; O 122: -4.65 -1.93 -0.39; O 136: -0.29 -2.98 0.20; O 80: -2.06 -2.72 2.64; Zn 63: -3.93 1.87 2.52; O 98: 2.88 -1.36 -0.23; O 140: -4.51 0.97 -1.46; O 119: -3.72 2.91 0.87; O 160: 0.57 1.46 3.11; In 23: 3.51 0.66 -0.32; In 17: 0.01 -2.88 2.38; O 118: 2.02 3.08 0.92; In 19: 2.87 -1.29 2.27; Zn 50: -4.88 -3.33 0.99; O 152: -2.28 -3.00 -2.10; Zn 53: 2.33 1.89 2.55; O 100: -4.89 -2.68 2.78", "about_this_form": ["A wider search in r²SCAN has since found a lower form at this site and charge.", "In r²SCAN this form's highest filled level lies over the conduction edge or within 0.3 eV of it, so in a larger cell the band may take its electrons.", "Its H is bonded as at charge +1, and metals nearby trap the two further electrons. Except in Ga-rich films with no In, such forms nearly always lie over their site's form at +1 in HSE06, even with the Fermi level at the conduction edge."], "atoms": [{"line": "O 1s of atom 93", "is": "the most changed O within 4 Å", "neighbours_(and_how_many_O_each_metal_has)": "Zn at 2.07 Å (4 O), In at 2.12 Å (6 O), In at 2.12 Å (6 O), Zn at 2.18 Å (4 O), Zn at 2.40 Å (5 O)", "from_the_defect_Å": 2.4, "in_the_perfect_film": "Zn at 1.97 Å (4 O), Zn at 2.04 Å (5 O), In at 2.19 Å (6 O), In at 2.23 Å (6 O)", "moved_from_there_Å": 0.57, "initial-state_shift_in_r²SCAN_eV": -0.42, "of_which_the_change_from_the_perfect_film_eV": -0.71, "shift_with_the_hole_eV": {"r²SCAN": -0.57, "LAK": -0.61, "HSE06": -0.58}}, {"line": "Zn 2p of atom 52", "is": "the nearest metal to an H on metal", "neighbours": "O at 1.98, 2.00, 2.17 and 2.18 Å; H at 1.67 Å; nearest metal Zn at 2.64 Å", "from_the_defect_Å": 1.67, "in_the_perfect_film": "O at 1.97, 1.97, 1.98 and 2.01 Å; nearest metal Zn at 2.71 Å", "moved_from_there_Å": 0.38, "initial-state_shift_in_r²SCAN_eV": 0.33, "of_which_the_change_from_the_perfect_film_eV": -0.27, "shift_with_the_hole_eV": {"r²SCAN": -0.06, "LAK": -0.13, "HSE06": -0.13}}, {"line": "In 3d of atom 10", "is": "a metal with a share of the trapped electrons", "neighbours": "O at 2.17, 2.31, 2.37 and 2.47 Å; nearest metal Zn at 3.21 Å", "from_the_defect_Å": 1.79, "in_the_perfect_film": "O at 2.05, 2.08, 2.21, 2.23 and 2.26 Å; nearest metal Zn at 3.29 Å", "moved_from_there_Å": 0.27, "s_electrons_gained_in_r²SCAN": 0.21, "initial-state_shift_in_r²SCAN_eV": 0.21, "of_which_the_change_from_the_perfect_film_eV": -0.03, "shift_with_the_hole_eV": {"r²SCAN": -0.63, "LAK": -0.62, "HSE06": -0.75}}], "other_atoms_within_4_Å": {"columns": "the atom (and its neighbours), its distance from the defect in Å, its initial-state shift in r²SCAN, and the change in that from the perfect film, in eV", "rows": ["Zn 40 (4 O and 1 H, was 5 O) 1.78 0.30 0.50", "O 92 (InZn3) 2.16 -0.18 0.57", "Zn 39 (4 O and 1 H, was 4 O) 2.18 0.14 -0.12", "In 20 (5 O, was 6 O) 2.28 -0.20 0.21", "O 79 (In2Zn2) 2.44 -0.04 -0.05", "O 72 (InGaZn2) 2.46 0.36 -0.28", "O 141 (InGaZn2) 2.50 0.70 -0.03", "In 11 (5 O, was 6 O) 2.60 0.55 0.26", "Zn 66 (4 O) 2.82 -0.21 -0.02", "Ga 32 (4 O) 2.88 0.14 0.02", "O 139 (InZn3) 2.93 -0.30 0.21", "O 87 (InZn4) 2.98 -0.16 -0.34", "O 122 (InGaZn2) 2.98 0.17 -0.27", "O 136 (In3Zn) 3.00 -0.12 -0.41", "O 80 (In2Ga) 3.12 -0.20 -0.25", "Zn 63 (4 O) 3.17 0.13 0.26", "O 98 (In2GaZn2) 3.19 0.14 -0.07", "O 140 (InGaZn2) 3.26 -0.12 0.14", "O 119 (InZn3) 3.44 0.49 0.26", "O 160 (InZn3) 3.48 0.52 -0.02", "In 23 (5 O) 3.59 0.29 0.12", "In 17 (6 O) 3.74 -0.29 -0.41", "O 118 (InGaZn) 3.80 0.11 0.00", "In 19 (6 O) 3.88 -0.12 -0.25", "Zn 50 (4 O) 3.91 -0.17 -0.08", "O 152 (In4) 3.93 -0.19 -0.24", "Zn 53 (4 O) 3.94 0.17 0.05", "O 100 (In2Zn2) 4.00 -0.29 0.03"]}, "initial-state_shifts_in_r²SCAN_of_the_cell's_89_O": {"mean_change_from_the_perfect_film_of_the_17_within_4_Å_eV": -0.09, "greatest_eV": {"here": 0.96, "at_the_same_sites_in_the_perfect_film": 0.96}, "number_over_+0.8_eV": {"here": 1, "at_the_same_sites_in_the_perfect_film": 1}}, "rough_addition_to_the_shifts_beside_the_defect_if_it_were_alone,_with_no_background_or_free_carriers,_as_a_point_charge_in_the_film's_calculated_static_permittivity_eV": -0.19, "mean_seconds_for_one_hole_on_16_vCPUs,_with_the_last_two_starting_from_r²SCAN's_orbitals": {"the start in PBEsol": 267, "r²SCAN": 490, "LAK": 606, "HSE06": 2795}, "run_times": ["r²SCAN ground state, with core levels and field gradients, in VASP, 2 runs (162 atoms): 612 to 665 s each on 16 vCPUs (Intel Xeon).", "single points with a core hole in r²SCAN, then LAK, then HSE06, in VASP, 3 runs (162 atoms): 2,376 to 5,967 s each on 16 vCPUs (AMD EPYC, Intel Xeon).", "LAK ground state, with core levels and field gradients, in VASP (162 atoms): 841 s on 16 vCPUs (AMD EPYC).", "HSE06 ground state, with core levels and field gradients, in VASP (162 atoms): 3,474 s on 16 vCPUs (AMD EPYC)."]}